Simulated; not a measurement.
{"formula": "AlF3", "space_group": "Cmcm", "property": "core-level binding energy in X-ray photoemission", "of": {"line": "F 1s"}, "method": {"name": "HSE06 without the valence electrons' spin–orbit coupling, with a core electron taken out of one atom in a supercell of 96 atoms, and the valence electrons relaxed (ΔSCF)", "program": "dft", "known_error": "In our tests without moments, this calculation in HSE06 missed 25 measured lines of B to Ti by 0.45 eV on average, mostly on the low side."}, "notes": ["The hole leaves the supercell charged. The DFT code adds 1.06 eV for its periodic images, with the electrons' permittivity of 1.8 that it gives in r²SCAN.", "Counted from the valence band's top, an energy tells as much of that top as of the atom's charge, and a spectrum that is counted from the Fermi level would lie higher.", "The sites of F are numbered as the structure lists them, and a value without a site is the mean over its atoms.", "The energies are the calculation's own, with no measured line to set their scale. In the supercell, the DFT code's search for a lower state of the electrons was off. Satellites, vibrations and surfaces are left out.", "The remaining notes are on the crystal's structure and ground state.", "A real form can lie above another if it is made at high pressure or temperature. DFT can also misrank two forms, as r²SCAN puts rutile above anatase, and hcp Co above bcc.", "The gap of a halide in r²SCAN is typically 25 to 35% too narrow, by our tests."], "values": {"binding_energy_from_the_valence_band_top_eV": 680.43, "binding_energy_from_the_valence_band_top_by_site_eV": {"F1": 680.43, "F2": 680.45, "F3": 680.4, "F4": 680.43}, "counted_from": "the valence band's top"}, "structure": {"cell": {"a": 6.927, "b": 11.936, "c": 7.083}, "sites": [["Al", "4a", 0, 0, 0], ["Al", "8d", 0.25, 0.25, 0], ["F", "4c", 0, 0.0274, 0.25], ["F", "8f", 0, 0.2861, 0.0355], ["F", "8g", 0.2223, 0.7269, 0.25], ["F", "16h", 0.1841, 0.1051, 0.5313]], "relaxed_in": "r²SCAN", "starting_structure": "a measured one from the Crystallography Open Database"}, "ground_state": {"method": "r²SCAN", "program": "dft", "energy_above_hull_meV_per_atom": 8, "magnetic_order": "none"}, "notes_on_the_results": {"notes": ["The same calculation in plain r²SCAN gives a mean of 682.50 eV. Part of that difference is the core's own, and alike in all of the element's crystals.", "The remaining notes are on the crystal's structure and ground state.", "The crystal lies 8 meV per atom above another structure of this formula, a measured one (COD 1000467) in space group R-3c."]}, "run_times": {"this_property": ["HSE06 single point (24 atoms, 16 k-points): 11 s on 16 vCPUs (AMD EPYC).", "r²SCAN DFPT permittivity and Born charges with their ground state (24 atoms, 36 k-points, further k-points of its own for the field's response): 9 s on 16 vCPUs (AMD EPYC).", "pydefect, image-charge correction: 2 s on 4 vCPUs (Intel Xeon).", "HSE06 ΔSCF core-level binding energy from a ground state and a spin-polarised core-hole run, 4 runs (96 atoms, 4 k-points): 11 to 21 min each on 32 vCPUs (AMD EPYC), summing to 59 min.", "r²SCAN single point (24 atoms, 16 k-points): 8 s on 4 vCPUs (AMD EPYC).", "r²SCAN ΔSCF core-level binding energy from a ground state and a spin-polarised core-hole run, 4 runs (96 atoms, 4 k-points): 50 to 68 s each on 16 vCPUs (AMD EPYC), summing to 3.7 min.", "Together these used 33 vCPU-hours."]}}